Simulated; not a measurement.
{"formula": "Ni(NH3)2C2O4", "space_group": "C2/c", "property": "Bader charges", "method": {"name": "r²SCAN+U+rVV10 (U = 2.4 eV on Ni), with Bader's analysis of the density", "program": "our DFT code", "known_error": "In our tests on over 100 crystals, our DFT code's and VASP's mean charges of an element differed by 0.01 e in the median, and by about 0.3 e at most, in perchlorates, where our DFT code's match a calculation with all the electrons."}, "notes": ["A Bader charge is not an oxidation state: in a salt it's usually smaller, and in an alloy it also counts how the atoms share the space.", "Our own script averages the atoms' charges, and gives any maximum of the density on a bond between two like atoms of a non-metal or metalloid to those atoms.", "The remaining notes are on the crystal's structure and ground state.", "In our tests on oxides of divalent Mn or Ni, the gap in r²SCAN with a U was mostly too narrow, by up to 1.8 eV.", "r²SCAN+U+rVV10 can choose the wrong magnetic order, or give one to a crystal that really has none."], "caution": "The crystal's structure or ground state is in some doubt; see the notes after the results.", "structure": {"cell": {"a": 13.055, "b": 6.725, "c": 8.651, "beta": 128.77}, "sites": [["Ni", "4e", 0, 0.2431, 0.25], ["C", "8f", 0.0589, 0.0587, 0.5893], ["O", "8f", 0.0932, 0.2128, 0.549], ["O", "8f", 0.1116, -0.0068, 0.7592], ["N", "8f", 0.1409, 0.441, 0.3093], ["H", "8f", 0.1126, 0.4422, 0.7151], ["H", "8f", 0.1941, 0.5013, 0.9487], ["H", "8f", 0.2084, 0.3636, 0.31]], "relaxed_in": "r²SCAN+U+rVV10 (U = 2.4 eV on Ni)", "starting_structure": "a measured one from the Crystallography Open Database"}, "values": {"mean_charges_e": {"Ni": 1.32, "C": 1.73, "O": -1.25, "N": -1.18, "H": 0.43}, "mean_basin_volumes_Å3": {"Ni": 9.3, "C": 5.3, "O": 15.8, "N": 16.2, "H": 3.6}}, "ground_state": {"method": "r²SCAN+U+rVV10", "program": "our DFT code", "energy_above_hull_meV_per_atom": 37, "magnetic_order": "antiferromagnetic"}, "notes_on_the_results": {"notes": ["The basins leave out 7% of the cell, where the density is under 0.001 electrons per bohr³.", "The remaining notes are on the crystal's structure and ground state.", "The lowest calculated mixture of competing phases rests on the fitted energy of Ni, with which that metal's compounds are usually off by 0.1 eV for each of its atoms, and seldom by over 0.3. Alloys and other metal-rich compounds of Ni are left out in r²SCAN+U+rVV10, and one of them might lower the mixture."]}, "run_times": {"this_property": ["Our DFT code, r²SCAN+U+rVV10 single point with Bader charges (30 atoms, 144 k-points, spin-polarised): 79 s on 16 vCPUs (AMD EPYC)."]}}